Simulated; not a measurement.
{"formula": "Mn3Ti5O16", "space_group": "Cm", "property": "Bader charges", "method": {"name": "r²SCAN+U (U = 1.7 eV on Mn and 1.4 eV on Ti), with Bader's analysis of the density", "program": "our DFT code", "known_error": "In our tests on over 100 crystals, our DFT code's and VASP's mean charges of an element differed by 0.01 e in the median, and by about 0.3 e at most, in perchlorates, where our DFT code's match a calculation with all the electrons."}, "notes": ["Sites are numbered by element in the order of the structure's list, and are given only where an element's atoms differ by 0.05 e or more.", "A Bader charge is not an oxidation state: in a salt it's usually smaller, and in an alloy it also counts how the atoms share the space.", "Our own script averages the atoms' charges, and gives any maximum of the density on a bond between two like atoms of a non-metal or metalloid to those atoms.", "The remaining notes are on the crystal's structure and ground state.", "In our tests on oxides, the gap in r²SCAN with a U missed measured ones by 0.5 eV on average, and was about as often too wide as too narrow.", "r²SCAN+U can choose the wrong magnetic order, or give one to a crystal that really has none."], "structure": {"cell": {"a": 10.044, "b": 5.808, "c": 8.956, "beta": 91.37}, "sites": [["Mn", "2a", 0, 0, 0], ["Mn", "4b", 0.0871, 0.2544, 0.4991], ["Ti", "2a", 0.3359, 0, 0.4962], ["Ti", "2a", 0.5055, 0, 0.2184], ["Ti", "2a", 0.8454, 0, 0.7156], ["Ti", "4b", 0.251, 0.2527, 0.9958], ["O", "2a", 0.0077, 0, 0.607], ["O", "2a", 0.1642, 0, 0.8951], ["O", "2a", 0.1657, 0, 0.3959], ["O", "2a", 0.3425, 0, 0.1086], ["O", "2a", 0.5119, 0, 0.6078], ["O", "2a", 0.6508, 0, 0.3808], ["O", "2a", 0.6938, 0, 0.8688], ["O", "2a", 0.8421, 0, 0.1095], ["O", "4b", 0.0878, 0.2524, 0.1098], ["O", "4b", 0.2578, 0.2523, 0.6092], ["O", "4b", 0.4139, 0.2863, 0.8747], ["O", "4b", 0.4363, 0.2189, 0.3736]], "relaxed_in": "r²SCAN+U (U = 1.7 eV on Mn and 1.4 eV on Ti)", "starting_structure": "a calculated one from the Alexandria database"}, "values": {"mean_charges_e": {"Mn": 2.0, "Ti": 2.39, "O": -1.12}, "charges_of_unlike_sites_e": {"O1": -1.12, "O2": -1.12, "O3": -1.07, "O4": -1.21, "O5": -1.05, "O6": -1.02, "O7": -1.15, "O8": -1.12, "O9": -1.17, "O10": -1.17, "O11": -1.09, "O12": -1.09}, "mean_basin_volumes_Å3": {"Mn": 6.8, "Ti": 6.8, "O": 12.9}}, "ground_state": {"method": "r²SCAN+U", "program": "our DFT code", "energy_above_hull_meV_per_atom": 97, "magnetic_order": "antiferromagnetic"}, "run_times": {"this_property": ["Our DFT code, r²SCAN+U single point with Bader charges (48 atoms, 96 k-points, spin-polarised): 4.2 min on 16 vCPUs (AMD EPYC)."]}}